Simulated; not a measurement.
{"formula": "InAsS", "space_group": "P2_1/m", "property": "surface energy and work function", "of": {"face": "(1 0 0)", "termination": "S, with In at 0.20 Å beneath it as cut"}, "method": {"name": "r²SCAN+rVV10 on a slab", "program": "dft", "known_error": "In our r²SCAN tests, work functions were 0.2 eV too low on average and up to 0.7 (37 faces of 16 crystals), and five elements' mean surface energies within 21% of measurement; compounds' are untested."}, "notes": ["The surface stress is rough: in our test on one face of a metal, it went from 0.8 to 1.9 N/m with the mesh and the thickness.", "The cut breaks 12.2 In–S (2.79 Å) bonds per nm², for the two new faces together.", "The slab is bare and stoichiometric. A learned potential (PET-OMat) chose its cut and starting positions, from which r²SCAN+rVV10 relaxed it, with its middle held. A reconstruction may have been missed, and no other thickness was tried."], "caution": "The crystal's structure or ground state is in some doubt; see the notes after the results.", "structure": {"cell": {"a": 3.993, "b": 3.859, "c": 8.482, "beta": 94.36}, "sites": [["In", "2e", 0.2771, 0.25, 0.1715], ["As", "2e", 0.2983, 0.25, 0.485], ["S", "2e", 0.2272, 0.25, 0.8705]], "relaxed_in": "r²SCAN+rVV10", "starting_structure": "a calculated one from the Alexandria database", "slab": {"atoms": 24, "thickness_A": 15.9, "surface_cell": {"a": 3.86, "b": 8.48, "gamma": 90.0}}}, "values": {"surface_energy_J_per_m2": 0.45, "work_function_eV": 4.52, "tensile_surface_stress_averaged_over_directions_N_per_m": 0.7, "outer_atoms_move_out_from_slab_middle_A": {"S": 0.09}}, "ground_state": {"method": "r²SCAN+rVV10", "program": "dft", "energy_above_hull_meV_per_atom": 47, "magnetic_order": "none"}, "notes_on_the_results": {"notes": ["The slab has a gap of 0.10 eV, at whose middle the Fermi level is taken.", "The remaining notes are on the crystal's structure and ground state.", "The crystal's strongest bonds, judged by their lengths, formed layers before its relaxation, and now form a three-dimensional network.", "Started from a learned potential's guess instead, DFT relaxes the crystal into another form, with space group P2_1/m and 23.85 Å³ per atom, which is 15 meV per atom lower, and which the energy above the hull doesn't count."]}, "run_times": {"this_property": ["The learned potential PET-OMat, first guess at the structure, which DFT may not use (6 atoms): 8 s on 4 vCPUs (Intel Xeon).", "The learned potential PET-OMat, screening and relaxations of candidate slabs, 3 runs (at most 112 atoms): from 30 s (1 face) to 3.3 min (14 faces) on 16 vCPUs (AMD EPYC), summing to 4.4 min.", "r²SCAN+rVV10 relaxation in a fixed cell (24 atoms, 50 k-points, cell with vacuum, 11 steps): 97 s on 16 vCPUs (AMD EPYC).", "r²SCAN+rVV10 single point, 2 runs: 30 s (6 atoms, 1,666 k-points) and 73 s (24 atoms, 98 k-points, cell with vacuum) on 4 vCPUs (Intel Xeon 6975P-C).", "r²SCAN+rVV10 single point with band energies (24 atoms, 98 k-points, bands at 26 k-points, cell with vacuum): 27 s on 16 vCPUs (AMD EPYC).", "r²SCAN+rVV10 relaxation in a fixed cell, 2 runs (24 atoms, cell with vacuum, 7 steps): 52 s (50 k-points) and 58 s (40 k-points) on 16 vCPUs (Intel Xeon).", "r²SCAN+rVV10 single point, 4 runs: from 10 s (12 atoms, 784 k-points) to 48 s (24 atoms, 98 k-points, cell with vacuum) on 16 vCPUs, summing to 1.9 min.", "r²SCAN+rVV10 single point with band energies (24 atoms, 84 k-points, bands at 21 k-points, cell with vacuum): 20 s on 16 vCPUs (AMD EPYC).", "Together these used 2.9 vCPU-hours.", "These runs were for 3 cuts of its faces together."]}}